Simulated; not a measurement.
{"formula": "Si(NH3)2F4·2NH3", "space_group": "Cmce", "property": "lattice thermal conductivity", "of": {"temperature_K": 600}, "method": {"name": "the phonons' Boltzmann equation with three-phonon, four-phonon and isotope scattering, and wave-like tunnelling between branches, on forces from r²SCAN+rVV10", "program": "The DFT code, phono3py 4.13 and FourPhonon 1.3, with our own scripts for the force constants", "known_error": "In our tests near 300 K, some in PBEsol, crystals that were too anharmonic for this method or had imaginary modes came out at 0.3 to 4 times the measured value."}, "notes": ["The crystal is taken as perfectly ordered, and any mixing of its elements on one kind of site, as in a solid solution, would usually lower the conductivity, and greatly if their masses differ widely.", "An element's sites are numbered in the order in which the structure lists them.", "Wavevectors q are in the reciprocal axes of the conventional cell.", "The remaining notes are on the crystal's structure and ground state.", "In a crystal of molecules, the gap in r²SCAN+rVV10 was typically 35 to 45% narrower than by G₀W₀ in our tests."], "caution": "Some of these results are doubtful; see the notes after them.", "values": {"conductivity_W_per_m_K": null}, "structure": {"cell": {"a": 6.957, "b": 8.023, "c": 12.805}, "sites": [["Si", "4a", 0, 0, 0], ["N", "8f", 0, 0.1062, 0.3049], ["N", "8f", 0, 0.1885, 0.0876], ["H", "8f", 0, 0.1536, 0.167], ["H", "8f", 0, 0.2168, 0.3435], ["H", "16g", 0.1171, 0.0423, 0.3304], ["H", "16g", 0.1177, 0.2379, 0.5757], ["F", "16g", 0.172, 0.087, 0.9238]], "relaxed_in": "r²SCAN+rVV10", "starting_structure": "a calculated one from the Materials Project"}, "ground_state": {"method": "r²SCAN+rVV10", "program": "dft", "energy_above_hull_meV_per_atom": 0, "magnetic_order": "none"}, "notes_on_the_results": {"notes": ["The conductivity isn't settled, since at 600 K the calculated widths of its phonons are on average 83.0% of their frequencies, counting none as over 100%, and we trust this perturbation theory only up to 8%. Without four-phonon scattering, whose calculated rates are unsure once they are so high, the mean width would be 15.6%. The fitted force constants give no imaginary phonon.", "Much of the heat would pass by tunnelling between modes, which this method overestimates in a crystal of weakly bound layers, chains or molecules. The solution itself came to 5.21 W/(m K), as a mean over directions. That and the figures below may be far off, and count as no values. In our tests, crystals that were too anharmonic mostly came out at 0.4 to 0.9 times their measured conductivities, but CuI at 4 times. The force constants were fitted to the forces in 36 randomly displaced supercells, with Born charges found by perturbation theory with r²SCAN.", "By direction, the solution came to 6.95 W/(m K) along a, 5.84 along b and 2.85 along c. The lowest isn't settled, since much of it is tunnelling between modes, which this method overestimates across weakly bound layers or chains. The middle principal value, 5.84, may be too high, since 100% of it is tunnelling between modes, which this method overestimates across weakly bound chains or molecules.", "The heat capacity is 3.09 MJ/(m³ K). In displacements as large as classical thermal motion's, the cubic forces are 23% of the harmonic ones. The strongest bonds set that figure, which says little of a loosely held atom. Over all the modes, most of which carry little heat, the phonons' widths are on average 83.0% of their frequencies, and would be 15.6% without four-phonon scattering. Four-phonon collisions make 83% of the scattering of those that carry the heat.", "Half of the heat is carried by phonons below 61 cm⁻¹, and nine tenths below 714, in a spectrum that reaches 3563 and whose widest gap runs from 1711 to 2800. Half is carried by free paths of over 0.14 nm, in modes that hold 1.3% of the heat capacity. Half is carried by phonons that are faster than 1.7 km/s, and half by those that live longer than 0.08 ps. These medians follow whichever modes still carry the heat, so more scattering can raise them.", "By frequency, in steps of 100 cm⁻¹ from zero, the shares of the heat are 73, 6, 1, 1, 1, 0, 4 and 9%, with 5% above 800. By branch, counted from the lowest at each wavevector, the first 6 carry 12, 17, 2, 5, 16 and 9%, and the other 120 together 39%.", "These are the 8 modes with the largest shares of the heat on this mesh of 90 wavevectors, each with its number of equivalent wavevectors, its frequency, speed and lifetime, and their joint share: branch 5 at q = (0, 0, 1/3), ×2, 34 cm⁻¹, 3.6 km/s, 0.29 ps, 7.6%; branch 6 at q = (0, 1/3, 1/3), ×4, 65 cm⁻¹, 3.6 km/s, 0.08 ps, 5.9%; branch 8 at q = (0, 1/3, 0), ×2, 71 cm⁻¹, 3.1 km/s, 0.26 ps, 4.0%; branch 5 at q = (0, 1/3, 0), ×2, 59 cm⁻¹, 3.8 km/s, 0.07 ps, 3.4%; branch 2 at q = (0, 2/3, 1/3), ×4, 51 cm⁻¹, 1.7 km/s, 0.30 ps, 3.0%; branch 2 at q = (0, 1/3, 1/3), ×4, 34 cm⁻¹, 1.8 km/s, 0.14 ps, 2.4%; branch 1 at q = (1/5, 1/3, 0), ×4, 26 cm⁻¹, 1.9 km/s, 0.12 ps, 2.4%; branch 2 at q = (1/5, 2/3, 1/3), ×8, 50 cm⁻¹, 1.6 km/s, 0.13 ps, 2.1%. The modes nearest Γ also stand for the longer waves that the mesh misses, so their shares, and those of the lowest frequencies, depend on the mesh. The four-phonon rates are sampled at random, so the lifetime and share of a mode that is scattered mostly that way can be far off.", "It would be 5% higher without four-phonon scattering, the same with one isotope of each element, and the same by relaxation times, which treat every collision as resisting the flow. Tunnelling between modes gives 100% of it, or 5.2 W/(m K), which is left out of the shares of the heat above. In grains of 100 nm, whose walls scatter every phonon, it is 5.21 W/(m K), or 100% as much. That includes 5.2 W/(m K) of tunnelling, which was calculated again with the walls' scattering added to the modes' widths. Of the heat in those grains, tunnelling aside, half is carried below 61 cm⁻¹ and nine tenths below 714, and the lowest three branches carry 31%. Tunnelling isn't calculated again for the mean values without four-phonon scattering and with one isotope of each element, but is held at 5.2 W/(m K).", "By the fitted force constants, the lowest optical mode at Γ is 32 cm⁻¹, moving the atoms mostly along a, with 48% of its kinetic energy on F, 27% on N (17% on N2) and 17% on Si; and the lowest mode of the waves that double the cell, at q = (0, 0, 1/2), is 21 cm⁻¹, moving the atoms mostly along a, with 46% of its kinetic energy on F, 30% on N (16% on N2 and 14% on N1) and 16% on Si. Under 40 cm⁻¹ the fit can be off by tens of cm⁻¹, and can hide a weak instability. A mode can be low because its atoms are heavy, so these shares needn't show which atom is held most loosely.", "At 600 K its phonons are strongly damped. Heat then also shifts their frequencies, which is left out, and can change the value by a third or more. The widths and the four-phonon share may be too high, and the conductivity too low, since the crystal has stiff bonds, with phonons up to 3563 cm⁻¹, and where such bonds swing, as in a molecular ion, this method can overstate four-phonon scattering. Hydrogen's zero-point motion is large, and its effect on the force constants is left out. In our test, r²SCAN gave LiH 1.5 times its measured conductivity, and NaH 3 times a pressed pellet's.", "In its harmonic spectrum, by frozen waves, a mode at Γ or on the zone's boundary is too soft, beside the calculation's noise, to be sure of its frequency or that it's real."]}, "run_times": {"this_property": ["Drawing of randomly displaced supercells: 3 s on 4 vCPUs (AMD EPYC).", "r²SCAN+rVV10 single point, 40 runs: from 4 s (126 atoms, 2 k-points) to 42 s (210 atoms, 2×2×2 k-mesh) on 16 vCPUs, summing to 9.8 min.", "r²SCAN DFPT permittivity and Born charges with their ground state (42 atoms, 30 k-points, further k-points of its own for the field's response): 10 s on 16 vCPUs (Intel Xeon).", "phono3py and FourPhonon, phonon Boltzmann transport with three-phonon scattering and randomly sampled four-phonon processes, after a fit of force constants to given forces (42 atoms, 90 three-phonon q-points): 7.8 min on 16 vCPUs (AMD EPYC).", "Together these used 4.7 vCPU-hours."]}}